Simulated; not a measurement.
{"formula": "BaMg2OsH8", "space_group": "P4_2/mmc", "property": "relaxed structure and formation energy", "method": {"name": "r²SCAN", "program": "dft", "known_error": "On compounds other than oxides and halides in our tests, it missed measured formation enthalpies by 0.06 eV per atom and volumes by 1.6% on average. Its competing phases and elements may have used any of our builds. Put on one zero, their energies agreed within 0.13 meV per atom in nine of ten, but about one magnetic run in fifty ended in another state."}, "notes": ["The values with spin–orbit coupling rest on a further run, with no atom moved. All the others leave it out.", "The hull is built from a list of measured and predicted phases of these elements, in the same method. Most of those were relaxed by a learned potential and then loosely by DFT, which in a few left the potential's cell as it was.", "In our tests the cohesive energies of 22 transition metals missed by 0.4 eV per atom on average, and a compound carries its elements' errors in proportion.", "The formation energy leaves out zero-point energy, which matters with so much hydrogen.", "A label such as H1 counts that element's sites, in the structure's order.", "The formation energy is relative to bcc Ba, hcp Mg, hcp Os and H₂ molecules.", "The gap in r²SCAN is typically 20 to 30% too narrow, by our tests."], "caution": "Some of these results are doubtful; see the notes after them.", "structure": {"cell": {"a": 4.964, "c": 10.809}, "sites": [["Ba", "2c", 0, 0.5, 0], ["Mg", "4i", 0, 0.5, 0.3604], ["Os", "2e", 0, 0, 0.25], ["H", "4g", 0, 0, 0.0936], ["H", "4k", 0.2498, 0.5, 0.5], ["H", "8n", 0.2436, 0.2436, 0.25]], "relaxed_in": "r²SCAN", "before_relaxation": {"source": "a measured one from the Crystallography Open Database", "space_group": "P4_2/mmc", "cell": {"a": 4.986, "c": 10.863}, "sites": [["Ba", "2c", 0, 0.5, 0], ["Mg", "4i", 0, 0.5, 0.3601], ["Os", "2e", 0, 0, 0.25], ["H", "4g", 0, 0, 0.0933], ["H", "4k", 0.2533, 0.5, 0.5], ["H", "8n", 0.2443, 0.2443, 0.25]]}}, "values": {"formation_energy_eV_per_atom": -0.507, "energy_above_hull_meV_per_atom": 0, "cohesive_energy_eV_per_atom": 3.2, "band_gap_eV": 2.52, "gap_is_direct": false, "least_direct_gap_eV": 2.66, "density_g_per_cm3": 4.79, "volume_Å3_per_atom": 11.1, "magnetic_order": "none", "formation_energy_with_spin_orbit_eV_per_atom": -0.503, "band_gap_with_spin_orbit_eV": 2.42, "least_direct_gap_with_spin_orbit_eV": 2.47, "dimensions_of_bonding": 3, "is_polar": false, "nearest_neighbours_Å": {"Os–H": 1.69, "Mg–H": 1.95, "Ba–H": 2.68}, "neighbours": {"Ba": "16 H (4 at 2.68, 4 at 2.78 and 8 at 3.22 Å)", "Mg": "8 H (2 at 1.95, 4 at 2.12 and 2 at 2.53 Å)", "Os": "6 H (2 at 1.69 and 4 at 1.71 Å) [OsH₆ octahedron]", "H1": "1 Os at 1.69 Å, 2 Mg at 2.53 Å and 2 Ba at 2.68 Å", "H2": "2 Mg at 1.95 Å (101° apart) and 2 Ba at 2.78 Å", "H3": "1 Os at 1.71 Å, 2 Mg at 2.12 Å and 2 Ba at 3.22 Å"}, "shortest_distances_of_other_pairs_Å": {"Mg–Os": 2.75, "Mg–Mg": 3.02, "Ba–Os": 3.67, "Ba–Mg": 3.82}, "lowest_mixture_of_other_formulas": [{"formula": "Mg2OsH6", "space_group": "Fm-3m", "share_of_atoms": 0.625, "formation_energy_eV_per_atom": -0.402, "structure_is_from": "the Materials Project"}, {"formula": "Ba2MgH6", "space_group": "P-3m1", "share_of_atoms": 0.25, "formation_energy_eV_per_atom": -0.571, "structure_is_from": "the Materials Project"}, {"formula": "Ba2OsH6", "space_group": "Fm-3m", "share_of_atoms": 0.125, "formation_energy_eV_per_atom": -0.65, "structure_is_from": "the Materials Project"}], "energy_above_that_mixture_meV_per_atom": -31}, "measured": ["Measured at an unlisted temperature: a = 4.986 Å and c = 10.863 Å (Huang et al., Journal of Alloys and Compounds, 1997; COD 6000015). The relaxed volume is 1.4% smaller. In the measured cell, the relaxed fractional coordinates put every atom within 0.02 Å of its measured place.", "Measured: volume 11.25 Å³/atom (diffraction)."], "notes_on_the_results": {"notes": ["A learned potential took the relaxation's first steps, and DFT finished it. Its relaxation looked for no distortion of lower symmetry, except any that an order of spins or orbitals brings. A separate calculation of its harmonic phonons, in the same method, gave an imaginary mode. That may mean that the crystal would distort at 0 K. These values are for the structure as given.", "Through its 16 H, Ba shares faces with 10 Mg and 4 Os, edges with 4 Ba, and corners with 8 Ba. Through its 8 H, Mg shares faces with 5 Ba and 2 Os, an edge with 1 Mg, and corners with 6 Mg. Through its 6 H, Os shares faces with 4 Ba and 4 Mg.", "Another structure of this formula, one from Alexandria in space group P-3m1, lies 1 meV per atom above the crystal, which counts as a tie, and has nearly the same volume.", "The relaxed crystal is itself among the listed phases, one from the Materials Project, and the Materials Project or the COD lists a sample in its space group.", "No moments survive from a start with parallel spins.", "The band gap is indirect, from Z to M. The least direct gap lies at a point near k = (0.5, 0.5, 0.25). Here k is in the reciprocal axes of the conventional cell."]}, "run_times": {"relaxation_and_ground_state": ["r²SCAN single point, 3 runs (24 atoms): from 8 s (32 k-points) to 14 s (144 k-points) on 4 vCPUs (AMD EPYC), summing to 35 s.", "r²SCAN relaxation (24 atoms, 75 k-points, 5 steps): 7 s on 16 vCPUs (AMD EPYC).", "r²SCAN single point with band energies (24 atoms, 75 k-points, bands at 46 k-points): 6 s on 16 vCPUs (AMD EPYC).", "r²SCAN single point with band energies, 2 runs (24 atoms, 75 k-points): 10 s (bands at 17 k-points) and 11 s (bands at 10 k-points) on 4 vCPUs (AMD EPYC).", "r²SCAN+SOC single point with band energies (24 atoms, 32 k-points, bands at 10 k-points): 10 s on 16 vCPUs (AMD EPYC).", "Together these used 9.9 vCPU-minutes."]}}